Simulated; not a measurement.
{"formula": "Tl3UPu3Te8", "space_group": "R-3m", "property": "altermagnetism and spin splitting", "method": {"name": "r²SCAN+rVV10", "program": "dft", "known_error": "Its classing of a given order agreed with a second analysis for all 137 antiferromagnets in our tests, so it is as sure as the calculated order and structure."}, "notes": ["These values belong to the calculated collinear order, which may well not be the real one, and another order would have others.", "The values leave out spin–orbit coupling.", "The remaining notes are on the crystal's structure and ground state.", "A partly filled 5f shell has several states in r²SCAN, and a calculation can end in one that is up to 0.1 eV per atom above the lowest, with another gap and another ranking of the magnetic orders. In our tests, r²SCAN's volumes for metals with moments on uranium, plutonium or americium ran from 6% too small to 15% too large.", "The moments on uranium and plutonium are the spins alone, without the orbital moment, which opposes the spin and is usually as large or larger. The real moments on uranium and plutonium, and their order, may be quite different, and in many such metals they vanish. With five 5f electrons plutonium's real moment is about 1 μB at most, and with six it is zero, so a larger spin here doesn't mean a larger real moment.", "r²SCAN+rVV10 can give a metal moments that are too large, or that the real one lacks, and can choose the wrong order."], "caution": "The crystal's structure or ground state is in some doubt; see the notes after the results.", "values": {"is_altermagnet": false, "largest_spin_moment_within_a_sphere_μB": 4.97}, "structure": {"cell": {"a": 8.96, "c": 24.149}, "sites": [["Tl", "9d", 0.5, 0, 0.5], ["U", "3a", 0, 0, 0], ["Pu", "9e", 0.5, 0, 0], ["Te", "6c", 0, 0, 0.2604], ["Te", "18h", 0.1641, 0.8359, 0.0723]], "relaxed_in": "r²SCAN+rVV10", "starting_structure": "a calculated one from the Alexandria database"}, "ground_state": {"method": "r²SCAN+rVV10", "program": "dft", "energy_above_hull_meV_per_atom": 30, "magnetic_order": "antiferromagnetic", "kind_of_order_is_decided_in_this_method": false}, "notes_on_the_results": {"notes": ["In the calculated order, spins are parallel out to 7.76 Å, and opposed in all of the Pu–Pu pairs at 8.46 Å and in all of the Pu–U pairs at 8.46 Å. The real crystal's pattern can be another.", "It isn't an altermagnet, since a translation takes one spin's atoms to the other's, which makes the two spins' bands the same at every k-point. None of the orders that were searched is one.", "The remaining notes are on the crystal's structure and ground state.", "The magnetic order is undecided, since the lowest states are too close to rank with confidence.", "DFT can miss strong correlation in the 5f bands of uranium and plutonium, so the real states at the Fermi level may be quite different."]}}